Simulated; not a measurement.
{"formula": "Pb2SnSe3", "space_group": "Immm", "property": "Bader charges", "method": {"name": "r²SCAN+rVV10, with Bader's analysis of the density", "program": "our DFT code", "known_error": "In our tests on over 100 crystals, our DFT code's and VASP's mean charges of an element differed by 0.01 e in the median, and by about 0.3 e at most, in perchlorates, where our DFT code's match a calculation with all the electrons."}, "notes": ["A Bader charge is not an oxidation state: in a salt it's usually smaller, and in an alloy it also counts how the atoms share the space.", "Our own script averages the atoms' charges, and gives any maximum of the density on a bond between two like atoms of a non-metal or metalloid to those atoms.", "The values leave out spin–orbit coupling.", "The remaining notes are on the crystal's structure and ground state.", "The ground state's two gaps alone don't show whether spin–orbit coupling has inverted the bands.", "Without spin–orbit coupling, the gap in r²SCAN+rVV10 of a compound of Pb, Bi or Po can be far wider than the real one, as it is in PbTe and Bi₂Te₃."], "values": {"mean_charges_e": {"Pb": 0.93, "Sn": 0.94, "Se": -0.93}, "mean_basin_volumes_Å3": {"Pb": 25.5, "Sn": 24.0, "Se": 31.5}}, "structure": {"cell": {"a": 4.306, "b": 6.093, "c": 12.928}, "sites": [["Pb", "4i", 0, 0, 0.3323], ["Sn", "2a", 0, 0, 0], ["Se", "2d", 0.5, 0, 0.5], ["Se", "4j", 0.5, 0, 0.1617]], "relaxed_in": "r²SCAN+rVV10", "starting_structure": "a calculated one from the Alexandria database"}, "ground_state": {"method": "r²SCAN+rVV10", "program": "our DFT code", "energy_above_hull_meV_per_atom": 19, "magnetic_order": "none"}, "run_times": {"this_property": ["Our DFT code, r²SCAN+rVV10 single point with Bader charges (6 atoms, 240 k-points): 15 s on 4 vCPUs (AMD EPYC)."]}}